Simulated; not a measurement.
{"formula": "Ti3NbV8", "space_group": "R3m", "property": "Bader charges", "method": {"name": "r²SCAN, with Bader's analysis of the density", "program": "our DFT code", "known_error": "In our tests on over 100 crystals, our DFT code's and VASP's mean charges of an element differed by 0.01 e in the median, and by about 0.3 e at most, in perchlorates, where our DFT code's match a calculation with all the electrons."}, "notes": ["Sites are numbered by element in the order of the structure's list, and are given only where an element's atoms differ by 0.05 e or more.", "A Bader charge is not an oxidation state: in a salt it's usually smaller, and in an alloy it also counts how the atoms share the space.", "Our own script averages the atoms' charges, and gives any maximum of the density on a bond between two like atoms of a non-metal or metalloid to those atoms.", "Electrons between the atoms, as in an electride, count as an atom's unless the density has a maximum there.", "The remaining notes are on the crystal's structure and ground state.", "r²SCAN can give a metal moments that are too large, or that the real one lacks, and can choose the wrong order."], "values": {"mean_charges_e": {"Ti": 1.1, "Nb": 0.16, "V": -0.43}, "charges_of_unlike_sites_e": {"Ti1": 1.16, "Ti2": 1.05, "Ti3": 1.09, "V1": -0.27, "V2": -0.6, "V3": -0.47, "V4": -0.39}, "mean_basin_volumes_Å3": {"Ti": 12.0, "Nb": 18.4, "V": 15.6}}, "structure": {"cell": {"a": 4.981, "c": 25.063}, "sites": [["Ti", "3a", 0, 0, 0], ["Ti", "3a", 0, 0, 0.1255], ["Ti", "3a", 0, 0, 0.5009], ["Nb", "3a", 0, 0, 0.6256], ["V", "3a", 0, 0, 0.3138], ["V", "3a", 0, 0, 0.813], ["V", "9b", 0.1677, 0.8323, 0.396], ["V", "9b", 0.1654, 0.8346, 0.8973]], "relaxed_in": "r²SCAN", "starting_structure": "a calculated one from the Alexandria database"}, "ground_state": {"method": "r²SCAN", "program": "our DFT code", "energy_above_hull_meV_per_atom": 90, "magnetic_order": "ferrimagnetic"}, "run_times": {"this_property": ["Our DFT code, r²SCAN single point with Bader charges (12 atoms, 512 k-points, spin-polarised): 1.7 min on 16 vCPUs (AMD EPYC)."]}}